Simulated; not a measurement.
{"property": "XPS core-level shifts at a defect", "host": "monoclinic HfO₂", "formula": "HfO2", "space_group": "P2_1/c", "defect": "Ta on a site of Hf", "symbol": "Ta_Hf(+1)", "charge": 1, "series": ["Core-level shifts of the host's atoms around a guest on a site of Hf in monoclinic HfO₂"], "method": "Every value is calculated by DFT, and not measured, in the plane-wave PAW program VASP 6.6.1. The cell has 144 sites, on a lattice from r²SCAN in our DFT code, with one mean-value k-point, a cutoff of 410 eV and the PAW files Hf_sv_GW, O and Ta_pv. The start is the lowest state of this charge in an earlier search of many sites, shapes and spins, in r²SCAN and HSE06. Its relaxation is in the meta-GGA r²SCAN, as a closed shell. That state's bonds, charges and core levels are used to choose at most three atoms, within 5.5 Å of the defect. On that structure, r²SCAN, the screened hybrid HSE06 and the GGA PBEsol give each one's binding energy as the difference of two total energies (ΔSCF), without and with a whole core hole. Its electron leaves the cell, the valence electrons relax, and the atoms and the other core electrons are held. The hole has no spin, and there is no spin–orbit coupling. Such an energy holds a constant of the PAW file, so only its shift is given, from a reference in the same supercell. Our own code aligns each cell with the perfect one by its far atoms' core levels, and takes out the potential of a charged defect's images, as Kumagai and Oba's point charges (Phys. Rev. B 89, 195205) in the crystal's calculated static permittivity. Bader charges are from critic2, with the smooth valence density summed in the whole density's basins, so they can differ from all-electron ones. The warm-ups start from neutral atoms' density, which in a charged cell draws a harmless warning from VASP's mixer (BRMIX).", "definitions": "A positive shift is to a higher binding energy. It's that between two peaks of one sample, with one Fermi level, in the limit of few defects. A defect that moves the Fermi level also moves all the peaks together, which isn't counted. A charged defect's own potential is counted, with no screening by free carriers or by a nearby defect of the other sign. The initial-state part is from the Kohn–Sham core level in the ground state, and the screening part is the rest, which is negative where the electrons screen the hole better than at the reference. The final state is the one that an SCF with a closed shell reached, and there are no satellites, widths or intensities. Few atoms lie beside a dilute defect, so a shift doesn't show that its peak could be seen. A small v is a vacancy.", "lab_check": "This method missed its lab check, whose mark was a mean miss of 25%. On 36 shifts of a host's atom with one or two known bonds changed, r²SCAN's mean miss was 0.63 eV, or 56% of the measured shifts' mean size (59% in HSE06 and 52% in PBEsol). Of the 34 that were measured at 0.3 eV or more, it gave 33 the right sign and 1 almost no shift, but it gave the smaller shift of Si–H in silicon the wrong sign. All are lines of O, C, Si, Ge or As, so no metal's line was checked, and none was measured at a lone defect in a bulk crystal. They are of the same bond at a surface, at an interface or in a film, where its strain, screening and charge differ. Our shift was too large in 13 of the 14 where our defect was charged (mostly O–H), and too small in 15 of the 22 where it was neutral. On 6 shifts between two forms of a guest, mostly in heavily doped or implanted samples, r²SCAN's mean miss was 2.55 eV (89%), with every sign right. Most of that miss is from two shifts in SiO₂ between forms of opposite charge, which it made about 2.5 times too large.", "known_error": "In our tests in r²SCAN, a cell about twice as large moved 35 shifts at 16 charged defects by a mean 0.02 eV (1.5% of their mean size) and at most 0.08, and 12 shifts at 6 neutral ones by a mean 0.04 eV (6%) and at most 0.15, at a deep defect in silicon. A cutoff of 600 eV with harder PAW files for the light elements moved 20 shifts by a mean 0.01 eV (0.7%). Like atoms' core levels in the perfect cells differ by up to 0.04 eV, and mostly by under 0.01, so a shift of under 0.1 eV means little. Searching 61 defects again, with three times the random moves, found a lower state at 7 of their 183 stable charges (4%).", "notes": ["Ta's own line isn't given, as this defect is the reference for Ta's other forms in this crystal.", "In our tests on a few gas molecules, this PAW file for Hf, with its frozen core, made Hf 4f shifts from the HfO₂ molecule's line about 0.3 eV (19%) larger than all-electron ΔSCF's in PySCF."], "lines": [{"line": "O 1s", "atom": "O2", "which": "the O whose bonds the defect changes most, or one of several such, which is on or near a site of its own, 1.9 Å from the nearest part of the defect", "neighbours_in_r²SCAN": "1 Ta at 1.94 Å and 2 Hf at 2.12 to 2.20 Å", "Bader_charge_in_r²SCAN_e": -1.25, "against": "the line of O on the same kind of site in the perfect crystal", "shift_eV": {"r²SCAN": 0.66, "HSE06": 0.68, "PBEsol": 0.62}, "shift_from_the_mean_line_of_all_its_sites_eV": {"r²SCAN": 0.41, "HSE06": 0.42, "PBEsol": 0.38}, "agreement_between_methods": "The three methods agree on the sign. They span 0.06 eV, or 9% of their mean size.", "parts_in_r²SCAN_eV": {"initial_state": 0.8, "screening": -0.14}, "alignment_and_images_included_in_r²SCAN_eV": 0.13, "reference_sites_in_r²SCAN": [{"share": 0.5, "neighbours": "4 Hf at 2.14 to 2.25 Å", "Bader_charge_e": -1.35, "shift_from_the_mean_eV": 0.24}, {"is_this_atom's": true, "share": 0.5, "neighbours": "3 Hf at 2.04 to 2.14 Å", "Bader_charge_e": -1.29, "shift_from_the_mean_eV": -0.24}]}, {"line": "Hf 4f", "atom": "Hf17", "which": "of the Hf at and around the defect, the one with the largest initial-state shift, which is on or near a site of its own, 3.9 Å from the nearest part of the defect", "neighbours_in_r²SCAN": "7 O at 2.04 to 2.22 Å", "Bader_charge_in_r²SCAN_e": 2.66, "against": "the line of Hf in the perfect crystal", "shift_eV": {"r²SCAN": 0.28, "HSE06": 0.28, "PBEsol": 0.27}, "agreement_between_methods": "The three methods agree on the sign. They span 0.01 eV, or 4% of their mean size.", "parts_in_r²SCAN_eV": {"initial_state": 0.29, "screening": -0.01}, "alignment_and_images_included_in_r²SCAN_eV": 0.12, "reference_sites_in_r²SCAN": [{"neighbours": "7 O at 2.04 to 2.25 Å", "Bader_charge_e": 2.65}]}], "structure_in_r²SCAN": {"shape": "One Ta lies on a 7-fold site of Hf, with 7 O at 1.94 to 2.21 Å.", "largest_force_eV_per_Å": 0.03, "triplet_above_the_closed_shell_at_this_structure_and_k_point_eV": 4.34, "nearest_and_most_shifted_atoms": {"columns": "atom, x, y and z (Å from the defect's middle), Bader charge (e), and initial-state shift (eV; Hf 4f and O 1s) from its own site in the perfect crystal, or for one of the defect's own atoms from its reference", "rows": ["Ta1 0.000 0.000 0.000 +2.94 –", "O2 -1.143 1.419 0.680 -1.25 +0.80", "O3 -1.628 -1.080 -0.259 -1.25 +0.63", "O4 0.619 -1.431 1.345 -1.32 +0.52", "O5 -0.708 0.614 -1.843 -1.27 +0.52", "O6 1.524 1.064 -0.930 -1.32 +0.52", "O7 1.113 0.999 1.598 -1.33 +0.44", "O8 1.050 -1.528 -1.196 -1.34 +0.30", "Hf9 -2.458 -0.448 -2.188 +2.65 +0.27", "Hf10 -0.412 2.147 2.624 +2.65 +0.25", "Hf11 0.442 2.154 -2.622 +2.66 +0.25", "Hf12 2.241 2.585 0.434 +2.65 +0.18", "Hf13 2.224 -2.607 0.417 +2.65 +0.19", "Hf14 2.665 -0.459 -2.189 +2.65 +0.18", "Hf15 1.799 -0.448 3.045 +2.65 +0.20", "O16 3.403 -1.114 -0.304 -1.29 +0.18", "Hf17 -2.885 -2.617 0.446 +2.66 +0.29"]}, "primitive_cell_Å": ["5.1136 0.0000 -0.0068", "0.0000 5.1816 0.0000", "-0.8647 0.0000 5.2237"], "supercell_matrix": [[-1, 2, -1], [1, 2, 1], [2, -1, -1]], "nearest_image_Å": 12.4}, "run_times": ["r²SCAN relaxation in VASP, with core levels and a triplet's single point (144 atoms): 895 s on 16 vCPUs (AMD EPYC).", "r²SCAN relaxation of the perfect cell in VASP, with core levels and Bader charges (144 atoms): 341 s on 16 vCPUs (AMD EPYC).", "r²SCAN single point in VASP, and its Bader charges in critic2, 2 runs (144 atoms): 268 to 274 s each on 16 vCPUs (AMD EPYC, Intel Xeon).", "r²SCAN single points without a core hole and with each, in VASP, from a semilocal warm-up, 3 runs (144 atoms): 580 to 891 s each on 16 vCPUs (AMD EPYC).", "HSE06 single point without a core hole, in VASP, from a semilocal warm-up, 2 runs (144 atoms): 1,096 to 1,951 s each on 16 vCPUs (AMD EPYC, Intel Xeon).", "HSE06 single point with a core hole, in VASP, from a semilocal warm-up, 5 runs (144 atoms): 1,254 to 2,070 s each on 16 vCPUs (AMD EPYC, Intel Xeon).", "PBEsol single points without a core hole and with each, in VASP, from a semilocal warm-up, 3 runs (144 atoms): 370 to 593 s each on 16 vCPUs (AMD EPYC).", "PBEsol single point without a core hole, in VASP, from a semilocal warm-up (144 atoms): 222 s on 16 vCPUs (AMD EPYC)."]}